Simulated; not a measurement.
{"formula": "Mn7Ru6", "space_group": "C2", "property": "relaxed structure and formation energy", "method": {"name": "r²SCAN", "program": "dft", "known_error": "On magnetic metals in our tests, it missed measured formation enthalpies by 0.08 eV per atom and volumes by 2% on average. Its competing phases and elements may have used any of our builds. Put on one zero, their energies agreed within 0.13 meV per atom in nine of ten, but about one magnetic run in fifty ended in another state."}, "notes": ["A learned potential took the relaxation's first steps, and DFT finished it. No distortion of lower symmetry was looked for, except any that an order of spins or orbitals brings, so the crystal may be unstable against one.", "The hull is built from a list of measured and predicted phases of these elements, in the same method. Most of those were relaxed by a learned potential and then loosely by DFT, which in a few left the potential's cell as it was.", "In our tests the cohesive energies of 22 transition metals missed by 0.4 eV per atom on average, and a compound carries its elements' errors in proportion.", "The states at the Fermi level are averaged over about 0.1 eV.", "A label such as Mn1 counts that element's sites, in the structure's order.", "The formation energy is relative to antiferromagnetic δ-Mn (lower in r²SCAN than its usual form) and hcp Ru.", "r²SCAN can give a metal moments that are too large, or that the real one lacks, and can choose the wrong order.", "r²SCAN's large moments on Mn made several metals' volumes over 5% too large in our tests."], "caution": "Some of these results are doubtful; see the notes after them.", "structure": {"cell": {"a": 8.464, "b": 4.758, "c": 9.039, "beta": 108.95}, "sites": [["Mn", "2a", 0, 0, 0], ["Mn", "4c", 0.0961, 0.9691, 0.7729], ["Mn", "4c", 0.1556, 0.7233, 0.2479], ["Mn", "4c", 0.1672, 0.2308, 0.241], ["Ru", "4c", 0.0525, 0.4561, 0.6406], ["Ru", "4c", 0.1489, 0.5063, 0.965], ["Ru", "4c", 0.1567, 0.9877, 0.4978]], "relaxed_in": "r²SCAN", "before_relaxation": {"source": "a calculated one from the Alexandria database", "space_group": "R-3m", "cell": {"a": 4.638, "c": 25.682}, "sites": [["Mn", "3a", 0, 0, 0], ["Mn", "18h", 0.1645, 0.8355, 0.7432], ["Ru", "6c", 0, 0, 0.1625], ["Ru", "6c", 0, 0, 0.3486], ["Ru", "6c", 0, 0, 0.4521]]}}, "values": {"formation_energy_eV_per_atom": 0.083, "energy_above_hull_meV_per_atom": 209, "cohesive_energy_eV_per_atom": 4.56, "band_gap_eV": 0.0, "states_at_fermi_level_per_eV_per_atom": 0.62, "unenhanced_sommerfeld_coefficient_mJ_per_K2_per_mol_of_atoms": 1.47, "density_g_per_cm3": 9.56, "volume_Å3_per_atom": 13.24, "magnetic_order": "antiferromagnetic", "kind_of_order_is_decided_in_this_method": true, "net_moment_μB_per_formula_unit": 0.0, "dimensions_of_bonding": 3, "is_polar": true, "nearest_neighbours_Å": {"Mn–Mn": 2.34, "Ru–Ru": 2.4, "Mn–Ru": 2.58}, "neighbours": {"Mn1": "6 Mn (2 at 2.44, 2 at 2.45 and 2 at 2.56 Å) and 6 Ru (2 at 2.73, 2 at 2.78 and 2 at 2.88 Å) [icosahedron]", "Mn2 and Mn4": "5 Mn at 2.34 to 2.52 Å and 7 Ru at 2.58 to 3.04 Å [icosahedron]", "Mn3": "5 Mn at 2.35 to 2.56 Å and 7 Ru (6 at 2.58 to 2.86 and 1 at 3.21 Å) [icosahedron]", "Ru1": "8 Ru (1 at 2.40 and 7 at 2.79 to 3.18 Å) and 6 Mn at 2.58 to 2.69 Å", "Ru2": "12 Mn at 2.64 to 3.21 Å and 4 Ru (2 at 2.79 and 2 at 2.88 Å)", "Ru3": "6 Mn at 2.58 to 2.70 Å and 9 Ru at 2.67 to 3.18 Å"}, "lowest_mixture_of_other_formulas": [{"formula": "MnRu", "space_group": "Pm-3m", "share_of_atoms": 0.846, "formation_energy_eV_per_atom": -0.122, "structure_is_by_analogy": true}, {"formula": "Mn3Ru", "space_group": "P4/mmm", "share_of_atoms": 0.154, "formation_energy_eV_per_atom": -0.151, "structure_is_from": "our own calculations"}], "energy_above_that_mixture_meV_per_atom": 209}, "notes_on_the_results": {"notes": ["The crystal's relaxation began in space group R-3m with 13 atoms in the primitive cell, and didn't keep that symmetry.", "No other structure of this formula was found to lie lower.", "A non-collinear magnetic order, of which none was calculated, is likely to be lower."]}, "run_times": {"relaxation_and_ground_state": ["The learned potential PET-OMat, first guess at the structure, which DFT may not use (13 atoms): 8 s on 4 vCPUs (AMD EPYC).", "r²SCAN single point, 3 runs (13 atoms, spin-polarised): from 1.7 min (256 k-points, light settings) to 3.7 min (64 k-points) on 4 vCPUs (Intel Xeon), summing to 7.9 min.", "r²SCAN relaxation, 8 runs (spin-polarised): from 36 s (13 atoms, 256 k-points, 8 steps) to 3.0 min (26 atoms, 120 k-points, 10 steps) on 16 vCPUs, summing to 10 min.", "r²SCAN single point, 4 runs (13 atoms, light settings): from 21 s (338 k-points) to 91 s (256 k-points, spin-polarised) on 4 vCPUs (Intel Xeon), summing to 3.3 min.", "r²SCAN single point, 36 runs (spin-polarised): from 6 s (13 atoms, 338 k-points, light settings) to 3.7 min (26 atoms, 270 k-points) on 16 vCPUs, summing to 24 min.", "r²SCAN single point with band energies (26 atoms, 270 k-points, bands at 216 k-points, spin-polarised): 3.1 min on 16 vCPUs (AMD EPYC).", "Together these used 11 vCPU-hours."]}}